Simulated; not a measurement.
{"formula": "C12H12CuN10O2", "space_group": "P2_1/c", "property": "effective masses", "method": {"name": "r²SCAN+rVV10 without spin–orbit coupling or phonons, as the bare bands' conductivity masses, averaged over each edge's carriers at 300 K", "program": "The DFT code and BoltzTraP2 26.3.1"}, "notes": ["A carrier's mass is the harmonic mean over directions.", "The distance to the next band is the least at one k-point, among the states within 0.1 eV of the edge.", "A density-of-states mass is that of one band with both spins which would hold as many carriers.", "The moments are held in their order, which a real crystal may have lost at 300 K. Another order, even of nearly the same energy, can halve or double a heavy mass.", "Values are capped at 50 mₑ. A heavier mass is only rough, and the interpolation's noise can make it far too light.", "Coordinates of k are in the reciprocal axes of the conventional cell.", "The remaining notes are on the crystal's structure and ground state.", "r²SCAN binds monovalent Cu in oxides too weakly against divalent Cu and the metal, by about 0.1 eV for each Cu atom in our test against measurement. So it makes Cu₂O unstable against CuO and Cu, though the real one is stable.", "Without a U, the gap in r²SCAN+rVV10 of a compound with moments on an open d shell can be several times too narrow.", "r²SCAN+rVV10 can choose the wrong magnetic order, or give one to a crystal that really has none."], "caution": "Some of these results are doubtful; see the notes after them.", "structure": {"cell": {"a": 7.846, "b": 12.56, "c": 7.289, "beta": 99.82}, "sites": [["Cu", "2a", 0, 0, 0], ["C", "4e", 0.0579, 0.2173, 0.9573], ["C", "4e", 0.2043, 0.1695, 0.8916], ["C", "4e", 0.3179, 0.0081, 0.8188], ["C", "4e", 0.3368, 0.2259, 0.8318], ["C", "4e", 0.4524, 0.0588, 0.7527], ["C", "4e", 0.4633, 0.1691, 0.7616], ["O", "4e", 0.1735, 0.0177, 0.3044], ["N", "4e", 0.0147, 0.1812, 0.4701], ["N", "4e", 0.0621, 0.6539, 0.4897], ["N", "4e", 0.1365, 0.6836, 0.9679], ["N", "4e", 0.1829, 0.7179, 0.4432], ["N", "4e", 0.197, 0.0621, 0.8882], ["H", "4e", 0.113, 0.0676, 0.3752], ["H", "4e", 0.1735, 0.5512, 0.8676], ["H", "4e", 0.3058, 0.5779, 0.3183], ["H", "4e", 0.337, 0.1879, 0.3382], ["H", "4e", 0.4314, 0.7106, 0.7869], ["H", "4e", 0.4504, 0.5122, 0.8002]], "relaxed_in": "r²SCAN+rVV10", "starting_structure": "a measured one from the Crystallography Open Database"}, "values": {"electron_mass_mₑ": "over 50", "electron_masses_by_direction_mₑ": {"along b": "over 50", "at 8° from [10−1]": "over 50", "at 4° from [101]": "over 50"}, "electron_density_of_states_mass_mₑ": 19, "effective_density_of_conduction_states_at_300_K_per_cm3": 2.1e+21, "conduction_bottom_at": "Γ", "distance_to_the_next_conduction_band_of_its_spin_eV": 0.0, "distance_to_the_conduction_bottom_of_the_other_spin_eV": 0.86, "hole_mass_mₑ": 32, "hole_masses_by_direction_mₑ": {"along b": 21, "at 7° from a": 33, "at 7° from the normal to the ab plane": "over 50"}, "hole_density_of_states_mass_mₑ": 9.1, "effective_density_of_valence_states_at_300_K_per_cm3": 6.9e+20, "valence_top_at": "Γ", "distance_to_the_next_valence_band_of_its_spin_eV": 0.0, "distance_to_the_valence_top_of_the_other_spin_eV": 0.29}, "ground_state": {"method": "r²SCAN+rVV10", "program": "dft", "energy_above_hull_meV_per_atom": 246, "magnetic_order": "ferromagnetic", "kind_of_order_is_decided_in_this_method": false}, "notes_on_the_results": {"notes": ["Electrons, whose edge lies at Γ: 330 mₑ along b, 620 at 8° from [10−1] and 1700 at 4° from [101], with a harmonic mean of 570. Their density-of-states mass, that of one band with both spins which would hold as many carriers as all their valleys do, is 18.8 mₑ. At the edge's own wavevector, the next band of its spin lies 0.02 eV higher. Among the states within 0.1 eV of the edge, that vertical distance falls to zero. The other spin's edge lies about 0.86 eV higher.", "Holes, whose edge lies at Γ: 21.4 mₑ along b, 32.8 at 7° from a and 61 at 7° from the normal to the ab plane, with a harmonic mean of 32.0. Their density-of-states mass, that of one band with both spins which would hold as many carriers as all their valleys do, is 9.12 mₑ. At the edge's own wavevector, the next band of its spin lies 0.06 eV lower. Among the states within 0.1 eV of the edge, that vertical distance falls to zero. The other spin's edge lies about 0.29 eV lower.", "HSE06 puts the conduction bottom at zone-boundary point k = (0.5, 0, 0), so the electrons' masses may differ from these.", "HSE06 puts the valence top at zone-boundary point k = (0.5, 0, 0), so the holes' masses may differ from these.", "The gap of these bands, 1.66 eV, is well under HSE06's, 4.09, but HSE06 can overstate the gaps of such compounds, so either may be the nearer.", "The interpolation failed our checks on a uniform k-mesh of 90 points, so these masses are from one of 576, with any finer points near the band edges.", "The remaining notes are on the crystal's structure and ground state.", "The magnetic order is undecided, since the lowest states are too close to rank with confidence. The spins lie 7.3 Å or more apart and hardly couple, so they would be paramagnetic at all but the lowest temperatures."], "on_the_method": {"known_error": "We have no test on magnets or on crystals of molecules or on bands as narrow as its electrons' and holes', whose masses depend strongly on the functional, and whose real carriers often hop as small polarons."}}, "run_times": {"this_property": ["r²SCAN+rVV10 single point with band energies, 17 runs (74 atoms, 72 k-points, spin-polarised): from 47 s (bands at 2 k-points) to 7.0 min (bands at 320 k-points) on 16 vCPUs (Intel Xeon), summing to 55 min.", "BoltzTraP2, band interpolation and Boltzmann transport, 3 runs (74 atoms, 6 bands): from 4 s (219 irreducible k-points) to 16 s (888 irreducible k-points) on 4 vCPUs, summing to 29 s.", "Together these used 15 vCPU-hours."]}}